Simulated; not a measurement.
{"formula": "K4MnNp3O12", "space_group": "Im-3m", "property": "effective masses", "method": {"name": "r²SCAN without spin–orbit coupling or phonons, as the bare bands' conductivity masses, averaged over each edge's carriers at 300 K", "program": "The DFT code and BoltzTraP2 26.3.1"}, "notes": ["The distance to the next band is the least at one k-point, among the states within 0.1 eV of the edge.", "The moments are held in their order, which a real crystal may have lost at 300 K. Another order, even of nearly the same energy, can halve or double a heavy mass.", "The calculated cell is nearly 8 copies of a smaller one. That folds the bands, so the next band can be the same one, brought from another wavevector.", "In reality an actinide's 5f bands are much changed by spin–orbit coupling and by correlation, which are left out, so the figures for any edge that is made of them are only a rough guide.", "The remaining notes are on the crystal's structure and ground state.", "A partly filled 5f shell has several states in r²SCAN, and a calculation can end in one that is up to 0.1 eV per atom above the lowest, with another gap and another ranking of the magnetic orders.", "The ground state's moments on neptunium are the spins alone, without the orbital moments that spin–orbit coupling brings. The real moments on neptunium, and their order, may be quite different, or they may vanish.", "r²SCAN puts the filled 5f levels of neptunium too high and the empty ones too low, so the real gap may be much wider than r²SCAN's, as it was by 1.5 to 2 eV in our tests of three dioxides.", "With spin–orbit coupling a gap in r²SCAN is usually too narrow, so it needn't be nearer the real one than the gap without.", "r²SCAN can choose the wrong magnetic order, or give one to a crystal that really has none."], "caution": "Some of these results are doubtful; see the notes after them.", "values": {"electron_mass_mₑ": 2.5, "electron_density_of_states_mass_mₑ": 5.0, "effective_density_of_conduction_states_at_300_K_per_cm3": 2.8e+20, "distance_to_the_next_conduction_band_of_its_spin_eV": 0.0, "hole_mass_mₑ": 13, "hole_density_of_states_mass_mₑ": 13, "effective_density_of_valence_states_at_300_K_per_cm3": 1.2e+21, "distance_to_the_next_valence_band_of_its_spin_eV": 0.0}, "structure": {"cell": {"a": 8.413}, "sites": [["K", "8c", 0.25, 0.25, 0.25], ["Mn", "2a", 0, 0, 0], ["Np", "6b", 0, 0.5, 0.5], ["O", "12d", 0.25, 0, 0.5], ["O", "12e", 0.2659, 0, 0]], "relaxed_in": "r²SCAN", "starting_structure": "a calculated one from the Alexandria database"}, "ground_state": {"method": "r²SCAN", "program": "dft", "energy_above_hull_meV_per_atom": 23, "magnetic_order": "antiferromagnetic"}, "notes_on_the_results": {"notes": ["Three bands of one spin meet at the conduction bottom, to within 5 meV.", "The gap of these bands, 1.40 eV, is well under HSE06's, 2.98, so their edges may be other states than the real ones, or have other shapes.", "The remaining notes are on the crystal's structure and ground state.", "The ground state's band edges weren't searched for again with spin–orbit coupling, so its gap with that may be too wide."], "on_the_method": {"known_error": "We have no test on magnets or on bands as narrow as its holes', whose masses depend strongly on the functional, and whose real carriers often hop as small polarons."}}, "run_times": {"this_property": ["r²SCAN single point with band energies, 7 runs (40 atoms, 5×5×5 k-mesh, spin-polarised): from 50 s (bands at 62 k-points) to 5.3 min (bands at 160 k-points) on 16 vCPUs, summing to 16 min.", "BoltzTraP2, band interpolation and Boltzmann transport (40 atoms, 28 bands, 79 irreducible k-points): 6 s on 4 vCPUs (AMD EPYC).", "Together these used 4.2 vCPU-hours."]}}